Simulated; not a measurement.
{"formula": "LaNi3Al9", "space_group": "R32", "property": "electric field gradients and quadrupole couplings", "method": {"name": "r²SCAN", "program": "our DFT code", "known_error": "In our tests on 74 crystals, 83 quadrupole couplings of various elements lay typically 10% from the measured ones, and within 25% four times in five, though small ones can be far off."}, "notes": ["The gradients are for atoms at rest. Vzz is the tensor's principal value of largest size. A coupling is the size of eQVzz/h, for the isotope's tabulated quadrupole moment Q (Stone, IAEA, INDC(NDS)-0833, 2021). A site's number counts its element's sites in the structure's order.", "The gradient at Ni is less sure than the known error says. In our repeats of gradients over 0.3 × 10²¹ V/m² that passed our other checks, our DFT code's and VASP's sizes differed by over a quarter at 17 of 48 sites of Ni and 12 of 44 of Ir, against 4% of all others."], "caution": "Some of these results are doubtful; see the notes after them.", "values": {"sites": {"La": {"Vzz_1e21_V_per_m2": -1.41, "asymmetry": 0.0, "isotope": "139La", "quadrupole_coupling_size_MHz": 7.01, "highest_NQR_line_MHz": 1.5}, "Ni": {"Vzz_1e21_V_per_m2": 0.71, "asymmetry": 0.17, "isotope": "61Ni", "quadrupole_coupling_size_MHz": 2.77, "highest_NQR_line_MHz": 1.39}, "Al1": {"Vzz_1e21_V_per_m2": -0.02}, "Al2": {"Vzz_1e21_V_per_m2": -0.25, "asymmetry": 0.0, "Vzz_axis": "along c (towards a neighbouring Al)", "isotope": "27Al", "quadrupole_coupling_size_MHz": 0.89, "highest_NQR_line_MHz": 0.267}, "Al3": {"Vzz_1e21_V_per_m2": 0.92, "asymmetry": 0.0, "Vzz_axis": "along c (towards a neighbouring Al)", "isotope": "27Al", "quadrupole_coupling_size_MHz": 3.25, "highest_NQR_line_MHz": 0.974}, "Al4": {"Vzz_1e21_V_per_m2": -5.35, "asymmetry": 0.0, "Vzz_axis": "along c (towards a neighbouring Ni)", "isotope": "27Al", "quadrupole_coupling_size_MHz": 19.0, "highest_NQR_line_MHz": 5.69}, "Al5": {"Vzz_1e21_V_per_m2": -2.02, "asymmetry": 1.0, "isotope": "27Al", "quadrupole_coupling_size_MHz": 7.16, "highest_NQR_line_MHz": 1.89}, "Al6": {"Vzz_1e21_V_per_m2": 3.67, "asymmetry": 0.15, "Vzz_axis": "at 85° to its shortest bond (to Ni)", "isotope": "27Al", "quadrupole_coupling_size_MHz": 13.0, "highest_NQR_line_MHz": 3.88}}}, "structure": {"cell": {"a": 7.328, "c": 27.677}, "sites": [["La", "6c", 0, 0, 0.1667], ["Ni", "18f", 0, 0.6613, 0.4169], ["Al", "6c", 0, 0, 0.0506], ["Al", "6c", 0, 0, 0.2828], ["Al", "6c", 0, 0, 0.3848], ["Al", "9d", 0.6658, 0, 0], ["Al", "9e", 0.797, 0, 0.5], ["Al", "18f", 0, 0.3257, 0.4287]], "relaxed_in": "r²SCAN", "starting_structure": "a guess, made by putting other elements into another crystal's structure, and relaxing or resizing it with learned potentials"}, "ground_state": {"method": "r²SCAN", "program": "our DFT code", "energy_above_hull_meV_per_atom": 14, "magnetic_order": "none"}, "notes_on_the_results": {"notes": ["By Löwdin's projections, Al4's p orbital along the axis of Vzz holds 0.87 electrons, and the two across it 0.59 each on average; Al5's p orbital along the axis of Vzz holds 0.79 electrons, and the two across it 0.71 each on average; Al6's p orbital along the axis of Vzz holds 0.59 electrons, and the two across it 0.80 each on average. These counts move charge from anions to cations, so they compare only between sites with like neighbours, and to about 0.03 electron. In our tests such counts followed large changes of a gradient, but not always those of about 10%.", "At La and Ni, a coarser mesh of k-points may change the gradient by up to a quarter, or by 0.04 × 10²¹ V/m² where it is small.", "At Al1 the asymmetry comes out as 0.00, with Vzz along c (towards a neighbouring Al), and 27Al's coupling and highest NQR line as 0.062 and 0.018 MHz. Only Vzz is given as a value, and it shows only that the gradient is near zero, since in a metal so small a one may be mostly the k-mesh's noise.", "Where the asymmetry is near 1, Vzz's sign and axis say little."]}, "run_times": {"this_property": ["Our DFT code, r²SCAN single point with electric field gradients, 2 runs (26 atoms): 19 s (245 k-points) and 21 s (196 k-points) on 16 vCPUs (AMD EPYC).", "Our DFT code, r²SCAN single point (26 atoms, 245 k-points): 27 s on 16 vCPUs (AMD EPYC).", "Together these used 18 vCPU-minutes."]}}